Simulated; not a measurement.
{"formula": "TaPd8Au2", "space_group": "C2/m", "property": "electric field gradients and quadrupole couplings", "method": {"name": "r²SCAN", "program": "our DFT code", "known_error": "These runs use's own PAW data, which differ from the ground state's."}, "notes": ["The gradients are for atoms at rest. Vzz is the tensor's principal value of largest size. A coupling is the size of eQVzz/h, for the isotope's tabulated quadrupole moment Q (Stone, IAEA, INDC(NDS)-0833, 2021). A site's number counts its element's sites in the structure's order.", "Spin–orbit coupling is left out, which can move the gradients at and beside Ta and Au. In our tests it moved some heavy elements' by next to nothing, and Bi's in Bi₂Se₃ by over half."], "caution": "Some of these results are doubtful; see the notes after them.", "values": {"sites": {"Ta": {"Vzz_1e21_V_per_m2": -1.93, "asymmetry": 0.07, "isotope": "181Ta", "quadrupole_coupling_size_MHz": 148, "highest_NQR_line_MHz": 31.7}, "Pd1": {"Vzz_1e21_V_per_m2": 6.6, "asymmetry": 0.11, "isotope": "105Pd", "quadrupole_coupling_size_MHz": 105, "highest_NQR_line_MHz": 31.5}, "Pd2": {"Vzz_1e21_V_per_m2": 6.95, "asymmetry": 0.28, "isotope": "105Pd", "quadrupole_coupling_size_MHz": 111, "highest_NQR_line_MHz": 32.8}, "Pd3": {"Vzz_1e21_V_per_m2": -5.94, "asymmetry": 0.17, "isotope": "105Pd", "quadrupole_coupling_size_MHz": 94.8, "highest_NQR_line_MHz": 28.3}, "Pd4": {"Vzz_1e21_V_per_m2": -6.23, "asymmetry": 0.07, "isotope": "105Pd", "quadrupole_coupling_size_MHz": 99.5, "highest_NQR_line_MHz": 29.8}, "Au": {"Vzz_1e21_V_per_m2": 1.7, "asymmetry": 0.98, "isotope": "197Au", "quadrupole_coupling_size_MHz": 22.5, "highest_NQR_line_MHz": 12.9}}}, "structure": {"cell": {"a": 14.229, "b": 3.989, "c": 6.212, "beta": 104.83}, "sites": [["Ta", "2a", 0, 0, 0], ["Pd", "4i", 0.0876, 0, 0.4416], ["Pd", "4i", 0.1773, 0, 0.9101], ["Pd", "4i", 0.3689, 0, 0.8277], ["Pd", "4i", 0.4566, 0, 0.2689], ["Au", "4i", 0.275, 0, 0.3615]], "relaxed_in": "r²SCAN", "starting_structure": "a guess, made by putting other elements into another crystal's structure, and relaxing or resizing it with learned potentials"}, "ground_state": {"method": "r²SCAN", "program": "our DFT code", "energy_above_hull_meV_per_atom": 0, "magnetic_order": "none"}, "notes_on_the_results": {"notes": ["At Au, a coarser mesh of k-points changes the gradient by 7%.", "By Löwdin's projections in our DFT code, Au's d orbitals hold 9.72 electrons, and dxy + dx²−y² − (dxz + dyz)/2 − dz² is −0.02, with z along the axis of Vzz. These counts move charge from anions to cations, so they compare only between sites with like neighbours, and to about 0.03 electron. A positive imbalance makes Vzz more positive, but uneven p orbitals, which aren't counted, often outweigh it.", "The gradient at Pd1, Pd2, Pd3 and Pd4 is what is left of large parts that cancel. In our repeats of gradients over 0.3 × 10²¹ V/m² that passed our other checks, our DFT code's and VASP's sizes differed by over a quarter at 3 of 36 sites of Pd.", "The gradient at Au is less sure than the known error says. Those of linear gold(I) were 11 to 38% too small, and those of square-planar gold(III) up to 1.9 mm/s off, most of all where the measured one is near zero.", "At Ta, Pd1, Pd2, Pd3 and Pd4, a coarser mesh of k-points may change the gradient by up to a quarter, or by 0.04 × 10²¹ V/m² where it is small.", "Where the asymmetry is near 1, Vzz's sign and axis say little."]}, "run_times": {"this_property": ["Our DFT code, r²SCAN single point with electric field gradients (11 atoms, 1,250 k-points): 47 s on 16 vCPUs (Intel Xeon).", "Our DFT code, r²SCAN single point with electric field gradients on a coarser k-mesh as a check (11 atoms, 600 k-points): 62 s on 4 vCPUs (Intel Xeon).", "Our DFT code, r²SCAN single point (11 atoms, 600 k-points): 26 s on 16 vCPUs (AMD EPYC).", "Together these used 24 vCPU-minutes."]}}